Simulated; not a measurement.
{"formula": "Cs4PbCl6", "space_group": "R-3c", "property": "Seebeck coefficient against doping and temperature", "of": {"carriers": "electrons"}, "method": {"name": "Boltzmann equation at a constant relaxation time, on r²SCAN's bands with spin–orbit coupling and without rVV10", "program": "The DFT code and BoltzTraP2 26.3.1", "known_error": "In our only tests with gaps over 1 eV in r²SCAN, on three oxides and TiCoSb, whose gaps reach 2.2 eV, it fell short of all 14 measured coefficients, typically by a third. Our checks add no k-points between the lines that a note describes, so a value can occasionally be off by several times what they show, above all where many bands cross near an edge, as in a supercell."}, "notes": ["Each mass is that of one parabolic band with as many electrons and the same conductivity or Seebeck coefficient.", "The values without an axis are for grains of all orientations side by side.", "While one sign of carrier conducts, the coefficient depends on how the relaxation time changes with energy, and not on its length. The second set of values has scattering in proportion to the density of states, which in doped crystals missed measurements by more, nearly always falling short, and sometimes had the wrong sign.", "The highest power factor is sought among the dopings of 10¹⁷ to 10²¹ per cm³ that give the coefficient the carriers' own sign, and leave the Fermi level within 0.5 eV of the gap.", "Doping only moves the Fermi level in the static crystal's bands, which is crude at 10²¹ per cm³. Phonon drag and polarons are left out, and whether the crystal can be so doped or so heated isn't calculated.", "The remaining notes are on the crystal's structure and ground state.", "Without spin–orbit coupling, the gap in r²SCAN+rVV10 of a halide of Tl or Pb is typically about 10% too narrow.", "With spin–orbit coupling a gap in r²SCAN+rVV10 is usually too narrow, so it needn't be nearer the real one than the gap without."], "caution": "Some of these results are doubtful; see the notes after them.", "structure": {"cell": {"a": 13.037, "c": 16.576}, "sites": [["Cs", "6a", 0, 0, 0.25], ["Cs", "18e", 0.3738, 0, 0.25], ["Pb", "6b", 0, 0, 0], ["Cl", "36f", 0.0278, 0.1928, 0.3986]], "relaxed_in": "r²SCAN+rVV10", "starting_structure": "a calculated one from the Materials Project"}, "values": {"net_doping_per_cm3": [1e+18, 1e+19, 1e+20, 1e+21], "seebeck_coefficient_microvolt_per_K": {"300 K": [-694, -495, -296, -91], "600 K": [-721, -522, -322, -111], "900 K": [-728, -529, -329, -116]}, "seebeck_coefficient_with_scattering_by_density_of_states_microvolt_per_K": {"300 K": [-671, -472, -275, -86], "600 K": [-724, -526, -327, -125], "900 K": [-737, -538, -339, -130]}, "seebeck_coefficient_by_axis_microvolt_per_K": {"a": {"300 K": [-694, -496, -297, -92], "600 K": [-722, -523, -324, -112], "900 K": [-728, -530, -330, -117]}, "c": {"300 K": [-692, -493, -294, -88], "600 K": [-718, -520, -320, -108], "900 K": [-726, -527, -327, -113]}}, "conductivity_over_relaxation_time_1e18_per_ohm_m_s": {"300 K": [0.0025, 0.025, 0.24, 1.8], "600 K": [0.0013, 0.013, 0.13, 1.0], "900 K": [0.00088, 0.0088, 0.086, 0.69]}, "conductivity_over_relaxation_time_by_axis_1e18_per_ohm_m_s": {"a": {"300 K": [0.0025, 0.025, 0.24, 1.8], "600 K": [0.0013, 0.013, 0.13, 1.0], "900 K": [0.00089, 0.0089, 0.087, 0.7]}, "c": {"300 K": [0.0025, 0.025, 0.24, 1.7], "600 K": [0.0013, 0.013, 0.13, 0.98], "900 K": [0.00086, 0.0086, 0.084, 0.67]}}, "fermi_level_above_the_conduction_band_bottom_eV": {"300 K": [-0.17, -0.11, -0.05, 0.02], "600 K": [-0.38, -0.26, -0.14, -0.01], "900 K": [-0.59, -0.42, -0.24, -0.04]}, "conductivity_mass_in_electron_masses": {"300 K": [11, 11, 12, 16], "600 K": [22, 22, 22, 28], "900 K": [32, 32, 33, 41]}, "seebeck_mass_in_electron_masses": {"300 K": [4.7, 4.7, 4.6, 3.2], "600 K": [2.9, 2.9, 2.8, 2.0], "900 K": [2.0, 2.0, 2.0, 1.4]}, "highest_power_factor_over_relaxation_time_1e10_W_per_m_K2_s": {"300 K": 2.7, "600 K": 1.9, "900 K": 1.3}, "doping_at_that_power_factor_per_cm3": {"300 K": 3e+20, "600 K": 4e+20, "900 K": 4e+20}, "seebeck_coefficient_at_that_power_factor_microvolt_per_K": {"300 K": -196, "600 K": -203, "900 K": -206}, "gap_of_these_bands_eV": 3.9}, "ground_state": {"method": "r²SCAN+rVV10", "program": "dft", "energy_above_hull_meV_per_atom": 0, "magnetic_order": "none"}, "notes_on_the_results": {"notes": ["The electrons are so heavy that they may hop rather than move in bands, which the calculation assumes.", "The bands have a gap of 3.90 eV, against a gap of 4.61 eV without spin–orbit coupling.", "Within 0.3 eV of their bottom, the conduction bands have minima at the zone-boundary point k = (0, 0, 1.5) (one valley, shared by 2 bands). Here k is in the reciprocal axes of the conventional cell. Valleys with a barrier of under 15 meV between them count as one. Where two bands cross, the interpolation can make the crossing look like a valley.", "The sums count the calculated bands' states within 1.2 eV of the band edges, with BoltzTraP2's limit on the Fermi function's argument (fd._FD_XMAX) set to 60. For the second set, our script finds the mean squared velocity at each energy in bins of 0.005 meV, on up to eight randomly shifted k-meshes.", "BoltzTraP2 interpolated the bands from 138 k-points that symmetry leaves distinct, and misses further points near the edges by about 1 meV. The crystal's lattice planes lie up to 9.3 Å apart, so each k-point near a band edge was put on a line of 12 across the zone, at right angles to those planes. As a check, the sums were repeated with lines of half as many, with other random shifts. That changes the given tables of Seebeck coefficients and conductivities by 1% or less, with a coefficient's size taken as at least 86 μV/K and at most 500."]}, "run_times": {"this_property": ["r²SCAN single point, 2 runs (22 atoms): 23 s (3×3×3 k-mesh) and 35 s (54 k-points) on 4 vCPUs (AMD EPYC).", "r²SCAN single point with band energies, 2 runs (22 atoms, 3×3×3 k-mesh): 12 s (bands at 12 k-points) and 19 s (bands at 24 k-points) on 16 vCPUs (AMD EPYC).", "r²SCAN+SOC single point with band energies, 2 runs (22 atoms, 3×3×3 k-mesh): 36 s (bands at 47 k-points) and 43 s (bands at 12 k-points) on 16 vCPUs.", "r²SCAN+SOC single point with band energies (22 atoms, 3×3×3 k-mesh, bands at 113 k-points): 3.8 min on 16 vCPUs (Intel Xeon).", "BoltzTraP2, band interpolation and Boltzmann transport, 2 runs (22 atoms, 15 bands): 13 s (50 irreducible k-points) and 14 s (138 irreducible k-points) on 4 vCPUs (AMD EPYC).", "BoltzTraP2, band interpolation and search for valleys (22 atoms, 15 bands, 31 irreducible k-points): 2 s on 4 vCPUs (AMD EPYC).", "Together these used 96 vCPU-minutes."]}}